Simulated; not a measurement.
{"formula": "ZrW2O8", "space_group": "P2_13", "property": "relaxed structure and ground state", "method": {"name": "r²SCAN+D4", "program": "dft", "in_general": "The crystal is relaxed with density functional theory in a plane-wave PAW code, using r²SCAN+D4, with spin. That is r²SCAN, a meta-GGA functional, with the D4 correction for dispersion forces. DFT starts from a learned potential's guess (PET-MAD or PET-OMat) where that lies near the starting structure, and from the starting structure too where the guess goes far. A few collinear magnetic orders are tried wherever a moment survives, and the relaxation keeps the starting symmetry unless such an order lowers it. All this is at 0 K, for perfectly ordered crystals, without zero-point energy, spin–orbit coupling or a Hubbard U. D4 adds an attraction between pairs of atoms, whose strength goes by their elements, their numbers of neighbours and their estimated charges, and a term for triples. For many elements the pairs' strength can change abruptly with the number of neighbours, which put steps of up to 40 meV per atom in the energies of their measured crystals as we scaled the cells. Such steps turned up with Be, Na, Mg, K, Ca, Cr, Mn, Fe, Co, Ni, Rb, Sr, Tc, Ru, Pd, In, Sn, Cs, Ba, Eu, Re, Os, Tl and Pb, though seldom with some of them. Smaller ones, of up to about 7 meV per atom, also turned up with some of the other elements, most often Mo and W."}, "structure": {"cell": {"a": 9.193}, "sites": [["Zr", "4a", 0.2516, 0.2516, 0.2516], ["W", "4a", 0.5913, 0.5913, 0.5913], ["W", "4a", 0.8497, 0.8497, 0.8497], ["O", "4a", 0.4837, 0.4837, 0.4837], ["O", "4a", 0.7408, 0.7408, 0.7408], ["O", "12b", 0.0363, 0.8066, 0.8167], ["O", "12b", 0.044, 0.3031, 0.188]], "relaxed_in": "r²SCAN+D4", "starting_structure": "a measured one from the Crystallography Open Database", "before_relaxation": {"space_group": "P2_13", "cell": {"a": 9.155}, "sites": [["Zr", "4a", 0.2515, 0.2515, 0.2515], ["W", "4a", 0.5913, 0.5913, 0.5913], ["W", "4a", 0.8509, 0.8509, 0.8509], ["O", "4a", 0.4833, 0.4833, 0.4833], ["O", "4a", 0.7414, 0.7414, 0.7414], ["O", "12b", 0.0381, 0.8058, 0.82], ["O", "12b", 0.0427, 0.3026, 0.1883]]}}, "values": {"volume_Å3_per_atom": 17.65, "density_g_per_cm3": 5.02, "formation_energy_eV_per_atom": -2.668, "band_gap_eV": 4.18, "least_direct_gap_eV": 4.25, "magnetic_order": "none"}, "measured": ["Measured at an unlisted temperature: a = 9.155 Å (Acta Crystallographica C 51, 2210, 1995; COD 1000396). The relaxed volume is 1.2% larger. In the measured cell, the relaxed fractional coordinates put every atom within 0.04 Å of its measured place."], "notes_on_the_results": {"notes": ["Relaxed ZrW₂O₈: space group P2_13, 44 atoms in the primitive cell, 17.65 Å³ per atom, 5.02 g/cm³", "Neighbours: Zr has 6 O (3 at 2.05 and 3 at 2.11 Å) [ZrO₆ octahedron]. W1 has 5 O (1 at 1.71, 3 at 1.81 and 1 at 2.38 Å). W2 has 4 O (1 at 1.73 and 3 at 1.79 Å) [WO₄ tetrahedron]. O1 has 1 W at 1.71 Å. O2 has 2 W at 1.73 and 2.38 Å (180° apart). O3 and O4 have 1 W at 1.79 to 1.81 Å and 1 Zr at 2.05 to 2.11 Å (W–O–Zr 155 to 173°). The shortest Zr–W distance is 3.77 Å.", "Formation energy: −2.668 eV per atom, from ω-Zr (space group P6/mmm; r²SCAN+D4 puts this form 13 meV per atom lower than hcp Zr), bcc W (space group Im-3m) and O₂ molecules.", "Magnetism: no moments survive from a start with parallel spins.", "Band gap (r²SCAN+D4): 4.18 eV, indirect, from R to a point near k = (0.43, 0, 0). The least direct gap is 4.25 eV, at a point near k = (0.43, 0, 0). Here k is in the reciprocal axes of the conventional cell."]}, "run_times": {"this_calculation": ["The learned potential PET-MAD, first guess at the structure, which DFT may not use (44 atoms): 13 s on 4 vCPUs (Intel Xeon).", "r²SCAN+D4 single point, 2 runs (44 atoms): 12 s (54 k-points) and 41 s (3×3×3 k-mesh, spin-polarised) on 16 vCPUs (AMD EPYC).", "r²SCAN+D4 relaxation (44 atoms, 3×3×3 k-mesh, 6 steps): 14 s on 16 vCPUs (AMD EPYC).", "r²SCAN+D4 single point with band energies, 3 runs (44 atoms, 3×3×3 k-mesh): from 20 s (bands at 23 k-points) to 31 s (bands at 34 k-points) on 16 vCPUs (AMD EPYC), summing to 81 s.", "Together these used 40 vCPU-minutes."]}}